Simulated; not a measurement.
{"formula": "AgI", "space_group": "P6_3mc", "property": "the elastic constants, and the bulk, shear and Young's moduli", "method": {"name": "small strains, starting from the crystal as relaxed in PBE", "program": "our DFT code", "run_in": "PBE", "as_run": ["Our DFT code strained the relaxed crystal, in PBE."], "in_general": "The cell is strained slightly along each independent direction, its atoms are relaxed, and the elastic constants are read from the stresses, in the ground state's own method and magnetic order. The moduli are Hill's means for a dense polycrystal at 0 K. They say how a perfect crystal gives at first, and nothing of when it yields or breaks. Our DFT code, VASP or ABINIT gives the forces and stresses, and our own scripts fit the constants to them. Outside our DFT code they also relax the atoms, and they correct VASP's stress for its cutoff."}, "notes": ["Our DFT code strained the relaxed crystal, in PBE."], "structure": {"cell": {"a": 4.685, "c": 7.662}, "sites": [["Ag", "2b", "1/3", "2/3", 0], ["I", "2b", "1/3", "2/3", 0.3749]], "relaxed_in": "PBE", "starting_structure": "a measured one from the Crystallography Open Database"}, "values": {"bulk_modulus_in_GPa": 26, "shear_modulus_in_GPa": 6, "Young's_modulus_in_GPa": 17}, "notes_on_the_results": {"notes": ["Elastic constants in GPa (atoms relaxed under strains of about 1%, x along a and y in the plane of a and b): C₁₁ = 34.5, C₁₂ = 22.9, C₁₃ = 19.9, C₃₃ = 39.1, C₄₄ = 5.2.", "A polycrystal, by Hill's mean: bulk modulus 25.9 GPa, shear modulus 6.1 GPa, Young's modulus 17.0 GPa, Poisson's ratio 0.39."]}, "run_times": {"this_calculation": ["Our DFT code, PBE relaxation in a fixed cell for the elastic constants, 5 runs (4 atoms, 144 k-points): from 6 s to 13 s (both of those: 3 steps) on 4 vCPUs, summing to 45 s."]}}